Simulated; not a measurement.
{"formula": "Pb2PdBr6", "space_group": "P2_1/c", "property": "Seebeck coefficient against doping and temperature", "of": {"carriers": "holes"}, "method": {"name": "Boltzmann equation at a constant relaxation time, on HSE06's bands with spin–orbit coupling, as our own script fitted them to its levels and r²SCAN's", "program": "The DFT code and BoltzTraP2 26.3.1", "known_error": "In our only tests with gaps over 1 eV in r²SCAN, on three oxides and TiCoSb, whose gaps reach 2.2 eV, it fell short of all 14 measured coefficients, typically by a third. Our checks add no k-points between the lines that a note describes, so a value can occasionally be off by several times what they show, above all where many bands cross near an edge, as in a supercell."}, "notes": ["Each mass is that of one parabolic band with as many holes and the same conductivity or Seebeck coefficient.", "The values without an axis are for grains of all orientations side by side. In so low a symmetry the axes are the conductivity's principal ones, which are found anew at each doping and temperature.", "While one sign of carrier conducts, the coefficient depends on how the relaxation time changes with energy, and not on its length. The second set of values has scattering in proportion to the density of states, which in doped crystals missed measurements by more, nearly always falling short, and sometimes had the wrong sign.", "The highest power factor is sought among the dopings of 10¹⁷ to 10²¹ per cm³ that give the coefficient the carriers' own sign, and leave the Fermi level within 0.5 eV of the gap.", "Doping only moves the Fermi level in the static crystal's bands, which is crude at 10²¹ per cm³. Phonon drag and polarons are left out, and whether the crystal can be so doped or so heated isn't calculated.", "The remaining notes are on the crystal's structure and ground state.", "In our tests on compounds of Rh, Ir, Pd, Pt or Au with oxygen or a halogen, the gap in r²SCAN+rVV10 was typically 30 to 50% narrower than HSE06's, which may itself be too wide."], "values": {"net_doping_per_cm3": [1e+18, 1e+19, 1e+20, 1e+21], "seebeck_coefficient_microvolt_per_K": {"300 K": [642, 443, 246, 70], "600 K": [708, 509, 311, 119], "900 K": [744, 546, 347, 151]}, "seebeck_coefficient_with_scattering_by_density_of_states_microvolt_per_K": {"300 K": [616, 417, 220, 33], "600 K": [678, 480, 282, 89], "900 K": [718, 519, 321, 126]}, "seebeck_coefficient_by_axis_microvolt_per_K": {"best conducting": {"300 K": [628, 430, 232, 54], "600 K": [692, 494, 296, 104], "900 K": [731, 533, 334, 140]}, "second": {"300 K": [677, 479, 282, 100], "600 K": [739, 540, 342, 145], "900 K": [766, 567, 369, 168]}, "third": {"300 K": [666, 467, 267, 69], "600 K": [715, 517, 318, 117], "900 K": [750, 552, 353, 156]}}, "conductivity_over_relaxation_time_1e18_per_ohm_m_s": {"300 K": [0.011, 0.11, 1.1, 7.4], "600 K": [0.0073, 0.073, 0.71, 5.5], "900 K": [0.0052, 0.052, 0.51, 4.3]}, "conductivity_over_relaxation_time_by_axis_1e18_per_ohm_m_s": {"best conducting": {"300 K": [0.024, 0.24, 2.2, 13], "600 K": [0.014, 0.14, 1.3, 9.4], "900 K": [0.0092, 0.092, 0.89, 7.1]}, "second": {"300 K": [0.0073, 0.073, 0.73, 6.9], "600 K": [0.0063, 0.063, 0.62, 5.6], "900 K": [0.0051, 0.051, 0.5, 4.6]}, "third": {"300 K": [0.0027, 0.027, 0.27, 2.0], "600 K": [0.002, 0.02, 0.19, 1.5], "900 K": [0.0015, 0.015, 0.14, 1.2]}}, "fermi_level_below_the_valence_band_top_eV": {"300 K": [-0.14, -0.08, -0.02, 0.07], "600 K": [-0.34, -0.22, -0.1, 0.05], "900 K": [-0.55, -0.37, -0.19, 0.01]}, "conductivity_mass_in_electron_masses": {"300 K": [2.5, 2.5, 2.6, 3.8], "600 K": [3.9, 3.9, 4.0, 5.1], "900 K": [5.4, 5.4, 5.5, 6.6]}, "seebeck_mass_in_electron_masses": {"300 K": [3.1, 3.1, 3.1, 2.4], "600 K": [2.6, 2.6, 2.6, 2.2], "900 K": [2.3, 2.3, 2.3, 2.1]}, "highest_power_factor_over_relaxation_time_1e10_W_per_m_K2_s": {"300 K": 7.3, "600 K": 9.8, "900 K": 10}, "doping_at_that_power_factor_per_cm3": {"300 K": 2e+20, "600 K": 4e+20, "900 K": 6e+20}, "seebeck_coefficient_at_that_power_factor_microvolt_per_K": {"300 K": 179, "600 K": 188, "900 K": 193}, "gap_of_these_bands_eV": 2.34}, "structure": {"cell": {"a": 9.493, "b": 6.612, "c": 8.338, "beta": 90.5}, "sites": [["Pb", "4e", 0.2771, 0.0459, 0.6174], ["Pd", "2a", 0, 0, 0], ["Br", "4e", 0.0537, 0.193, 0.3453], ["Br", "4e", 0.2452, 0.6156, 0.4737], ["Br", "4e", 0.4418, 0.1466, 0.327]], "relaxed_in": "r²SCAN+rVV10", "starting_structure": "a calculated one from the Materials Project"}, "ground_state": {"method": "r²SCAN+rVV10", "program": "dft", "energy_above_hull_meV_per_atom": 1, "magnetic_order": "none"}, "notes_on_the_results": {"notes": ["The bands are r²SCAN's, corrected by a fit to HSE06's own levels at 47 k-points. Near the edges the fit misses a point that is left out of it by about 8 meV, on average.", "The bands have a gap of 2.34 eV, against a gap of 1.32 eV in r²SCAN with spin–orbit coupling.", "Within 0.3 eV of their top, the valence bands have maxima at the zone-boundary point k = (0.5, 0, 0) (one valley), at the zone-boundary point k = (0.5, 0.5, −0.5) (one valley, 0.10 eV lower), at the zone-boundary point k = (0, 0.5, 0.5) (one valley, 0.13 eV lower) and at Γ (one valley, 0.19 eV lower). Here k is in the reciprocal axes of the conventional cell. Valleys with a barrier of under 15 meV between them count as one. Where two bands cross, the interpolation can make the crossing look like a valley.", "The sums count the calculated bands' states within 1.2 eV of the band edges, with BoltzTraP2's limit on the Fermi function's argument (fd._FD_XMAX) set to 60. For the second set, our script finds the mean squared velocity at each energy in bins of 0.005 meV, on up to eight randomly shifted k-meshes.", "BoltzTraP2 interpolated the bands from 315 k-points that symmetry leaves distinct, and misses further points near the edges by about 1 meV. The crystal's lattice planes lie up to 9.5 Å apart, so each k-point near a band edge was put on a line of 12 across the zone, at right angles to those planes. As a check, the sums were repeated with lines of half as many, and with a Fourier series that is smoother from one line to the next, each time with other random shifts. That changes the given tables of Seebeck coefficients and conductivities by 5% or less, with a coefficient's size taken as at least 86 μV/K and at most 500."]}, "run_times": {"this_property": ["r²SCAN single point (18 atoms, 24 k-points): 16 s on 4 vCPUs (AMD EPYC).", "r²SCAN single point (18 atoms, 72 k-points): 13 s on 16 vCPUs (AMD EPYC).", "r²SCAN single point with band energies, 3 runs (18 atoms, 24 k-points): from 8 s (bands at 45 k-points) to 20 s (bands at 73 k-points) on 16 vCPUs (AMD EPYC), summing to 37 s.", "r²SCAN single point with band energies (18 atoms, 24 k-points, bands at 5 k-points): 17 s on 4 vCPUs (AMD EPYC).", "r²SCAN+SOC single point with band energies, 5 runs (18 atoms, 24 k-points): from 23 s (bands at 5 k-points) to 74 s (bands at 78 k-points) on 16 vCPUs, summing to 3.6 min.", "Gaussian-process model of a hybrid's correction to the bands, 4 runs: 2 to 3 s each on 4 vCPUs (AMD EPYC), summing to 9 s.", "HSE06+SOC single point with band energies, 4 runs (18 atoms, 8 k-points, light settings): from 68 s (bands at 9 k-points) to 4.2 min (bands at 12 k-points) on 32 vCPUs, summing to 11 min.", "r²SCAN+SOC single point with band energies, 3 runs (18 atoms, 24 k-points): from 69 s (bands at 65 k-points) to 98 s (bands at 66 k-points) on 16 vCPUs (Intel Xeon), summing to 4.1 min.", "BoltzTraP2, band interpolation and Boltzmann transport, 3 runs (18 atoms, 18 bands): from 10 s (162 irreducible k-points) to 13 s (315 irreducible k-points) on 4 vCPUs (AMD EPYC), summing to 33 s.", "BoltzTraP2, band interpolation and search for valleys (18 atoms, 18 bands, 124 irreducible k-points): 2 s on 4 vCPUs (AMD EPYC).", "Together these used 8.2 vCPU-hours."]}}